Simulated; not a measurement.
{"material": "amorphous SiO₂/largely crystalline HfO₂ with an oxide layer of 50% Gd and 50% La", "family": "dipole layers between amorphous silica and largely crystalline hafnia", "design": {"dopant": "La", "codopant": "Gd", "share": 50}, "added_cations_1e14_per_cm2": {"Gd": 3.63, "La": 3.63}, "method": "Learned potentials made this structure. NEP89 quenched the two films, and PET-MAD relaxed them, and then, with every mass set to 25 u, melted the middle of the stack at 5000 K, held it at 3200 K for 4.5 ps, cooled it to 1400 K in 9 ps and then to 100 K, and relaxed it. r²SCAN in VASP at 420 eV (PAW, Γ point, dipole correction) then relaxed it for up to 12 steps, towards 0.12 eV/Å. Atoms tagged 0 stayed where the potentials put them, and those tagged 2 moved as one body. A threshold shift is the vacuum step of a blank, which is the same stack with a layer of HfO₂, less this stack's. The learned potential is poor for open 4f shells, so it melted Y in place of Gd, and only the DFT relaxation tells the two apart. There Gd is trivalent, with its 4f electrons held in the core, so their levels are left out of the gap. Our DFT code has no PAW file of Eu, Gd or Yb with 4f in the core, so VASP calculated these cells. The undoped ones are our DFT code's.", "check_against_measurements": "This method missed its check: for six elements, differences between mean shifts were 0.32 V off, where 0.25 was allowed and predicting no change gives 0.44. That supports a large change's direction, and not its size. The other quantities are unchecked. Measured with Gd alone, in other stacks: about −0.35 V from a cap of unknown dose, though +0.11 V without the gate's silicon overlayer (Caraveo-Frescas et al., Applied Physics Letters, 2012).", "limits": "There is no silicon channel, gate metal or fixed charge, and the layer was put at the interface by hand. The potentials have no explicit long-range electrostatics. PET-MAD's energies favour large dipoles more than r²SCAN's do, so it probably exaggerates differences between layers. The slab's free faces can set its gap. The melt's height is fixed by an assumed volume for each oxide, which the added thickness mostly repeats.", "note": "This is one small glass. Its step scatters from glass to glass by 0.6 to 1.2 V, depending on the layer, so only the mean of many is a prediction. A state's shares are of its weight inside VASP's PAW spheres, and another division would give other shares.", "zero_of_the_shifts": "The blank only adds HfO₂ to HfO₂, which should shift nothing, yet its vacuum step lies 0.26 ± 0.05 V from that of the stack with no layer, for an unknown cause. So the zero of these shifts is unsure by about that much, and those from the blank were mostly more negative than the measured ones.", "threshold_shift_of_all_cells_V": {"mean": -0.617, "standard_error": 0.077, "cells": 128, "mean_from_the_stack_with_no_layer": -0.352}, "r2SCAN": {"vacuum_step_hafnia_less_silica_eV": 0.111, "slab_gap_eV": 4.053, "highest_filled_state_shares": {"O": 0.94, "Si": 0.0, "Hf": 0.06, "La": 0.0, "Gd": 0.0}, "lowest_empty_state_shares": {"O": 0.31, "Si": 0.12, "Hf": 0.22, "La": 0.22, "Gd": 0.13}, "threshold_shift_V": -0.885, "largest_force_left_eV_per_angstrom": 0.114, "dopants": {"Gd": {"effective_coordination_number": 5.3, "oxygen_bond_angstrom": 2.288, "share_of_its_oxygens_on_Si": 0.48, "share_of_its_oxygens_on_Hf": 0.71}, "La": {"effective_coordination_number": 5.48, "oxygen_bond_angstrom": 2.442, "share_of_its_oxygens_on_Si": 0.48, "share_of_its_oxygens_on_Hf": 0.67}}, "Si_O_Si_bridges": 39, "oxygens_on_one_Si": 18, "O_O_bonds": 0}, "structure_from_the_learned_potentials": {"cell_angstrom": [10.5, 10.5, 30.0], "elements": "O O O O O O Si O O O O Si O Si O O O O O O Si Si O O O Si O O Si Si O O Si O O O Si Si O O O Si O Si O Si O O O O O Si Si Si O O Si Si O Si O Si O Si O O O Si O O O Si O O O Hf O O O Hf Hf Hf O O O Hf Hf O O O O O O O O O O O Hf O O Hf O Hf O Hf O O Hf Hf O O Hf O O Hf Hf Hf O O O O O Hf Hf Hf O O O O O O Hf O O O Hf Hf O O Hf Hf O O La O O O Gd La La O Gd O Gd O La O Gd O O O O O", "tags": "10001101011011010100010001101011110100110100101110011000110110110010001012112222121121221212222111111221211221212112211222212111121221121112221211111111111111111111", "positions_angstrom": [[7.325, 4.917, 15.448], [0.661, 9.747, 8.414], [6.392, 0.08, 6.15], [7.056, 6.276, 8.039], [9.058, 1.313, 12.033], [6.684, 4.253, 9.895], [3.548, 4.322, 8.661], [1.662, 8.131, 16.882], [1.014, 5.761, 5.791], [2.272, 9.046, 10.725], [6.602, 10.15, 17.039], [2.032, 4.522, 6.09], [5.712, 8.74, 12.791], [7.466, 8.721, 9.838], [0.21, 8.219, 6.296], [8.656, 1.846, 9.599], [8.786, 9.761, 7.139], [3.629, 5.288, 9.951], [6.623, 9.384, 8.564], [3.448, 2.837, 9.309], [7.683, 5.137, 8.97], [6.042, 7.285, 12.216], [4.848, 4.446, 7.692], [6.923, 8.059, 6.214], [3.56, 4.6, 5.439], [9.897, 6.855, 9.667], [5.063, 3.884, 11.807], [0.083, 6.417, 8.203], [1.596, 10.071, 9.708], [8.781, 2.547, 8.164], [8.92, 8.191, 9.413], [2.694, 4.479, 12.342], [1.046, 7.307, 15.657], [3.177, 9.741, 13.372], [0.452, 0.403, 6.036], [2.554, 2.799, 14.425], [10.4, 6.648, 6.593], [6.131, 1.59, 6.717], [0.837, 2.57, 12.372], [0.104, 8.301, 14.778], [1.228, 3.154, 5.641], [2.372, 2.923, 12.792], [7.602, 1.926, 7.276], [0.953, 1.858, 6.602], [0.355, 7.078, 10.902], [5.069, 4.354, 6.085], [8.771, 5.726, 10.0], [6.626, 7.606, 10.695], [6.536, 1.834, 11.132], [2.431, 1.623, 7.212], [10.278, 2.245, 7.657], [0.199, 1.116, 12.005], [7.977, 1.108, 10.839], [3.51, 1.493, 8.404], [5.62, 2.829, 5.765], [5.017, 1.381, 7.87], [5.788, 1.079, 17.098], [6.564, 3.517, 11.351], [8.871, 6.285, 6.106], [4.001, 5.05, 11.516], [0.716, 0.671, 10.537], [7.275, 6.494, 6.448], [7.619, 3.714, 12.495], [7.028, 6.4, 14.925], [2.263, 4.556, 7.702], [8.531, 4.134, 8.032], [7.605, 10.044, 10.789], [10.399, 9.663, 6.969], [6.222, 5.468, 5.693], [3.064, 0.186, 9.213], [2.102, 6.664, 14.584], [7.186, 9.444, 7.029], [9.275, 1.62, 18.818], [4.011, 10.291, 24.549], [8.982, 9.256, 19.612], [0.099, 0.056, 19.409], [9.247, 2.644, 22.548], [7.507, 7.851, 24.504], [7.513, 10.294, 24.552], [5.758, 3.892, 24.132], [5.727, 2.298, 20.43], [7.51, 1.233, 23.027], [3.327, 1.708, 12.374], [7.278, 3.916, 19.888], [4.008, 2.598, 24.499], [10.421, 2.191, 17.222], [4.013, 6.478, 23.026], [9.26, 0.114, 22.738], [0.495, 6.844, 20.909], [4.007, 5.041, 24.557], [1.528, 9.174, 19.443], [2.253, 2.638, 22.546], [0.513, 5.038, 24.561], [9.255, 7.892, 22.546], [5.762, 0.115, 22.734], [4.206, 0.926, 16.649], [7.043, 6.536, 13.253], [7.52, 1.455, 20.954], [2.716, 9.728, 17.414], [0.416, 5.943, 16.292], [9.266, 6.775, 18.532], [5.762, 9.143, 24.124], [5.756, 2.641, 22.544], [10.213, 10.331, 15.049], [7.508, 5.043, 24.561], [9.013, 2.811, 20.424], [9.2, 3.856, 17.495], [0.503, 2.596, 24.502], [9.257, 3.893, 24.136], [5.763, 5.622, 20.22], [5.762, 5.362, 22.742], [3.79, 5.283, 16.748], [7.51, 6.481, 23.032], [1.487, 1.103, 18.317], [0.036, 4.045, 19.946], [2.264, 9.14, 24.124], [0.514, 6.475, 23.029], [4.489, 7.03, 17.085], [3.718, 8.176, 18.63], [2.269, 7.887, 22.54], [7.502, 2.6, 24.504], [4.017, 7.849, 24.497], [9.261, 5.366, 22.749], [2.402, 7.42, 20.094], [4.01, 1.229, 23.024], [0.137, 5.259, 18.259], [1.922, 5.9, 18.955], [4.1, 6.554, 20.876], [0.355, 1.384, 20.887], [0.518, 7.846, 24.496], [5.972, 6.13, 18.297], [2.261, 5.36, 22.739], [9.261, 9.144, 24.129], [3.982, 1.452, 20.865], [9.94, 1.899, 15.313], [0.511, 10.287, 24.555], [9.189, 7.478, 20.434], [3.419, 0.8, 14.602], [4.624, 3.978, 20.059], [2.258, 0.112, 22.735], [0.509, 1.228, 23.029], [2.259, 3.892, 24.132], [8.259, 10.335, 14.668], [5.762, 7.89, 22.54], [2.31, 2.964, 20.072], [1.306, 3.628, 17.396], [4.605, 6.467, 12.039], [6.569, 2.262, 16.258], [7.059, 4.087, 17.462], [4.468, 10.368, 11.637], [1.51, 8.073, 12.657], [7.86, 7.627, 15.645], [8.395, 8.793, 17.43], [5.832, 1.763, 18.549], [6.142, 9.267, 14.92], [9.977, 10.224, 17.14], [7.71, 2.203, 14.248], [4.144, 8.919, 16.192], [2.213, 4.635, 15.648], [0.463, 10.46, 13.089], [1.824, 0.14, 15.718], [5.54, 6.968, 15.316], [5.399, 0.719, 14.093], [7.492, 6.528, 20.898]]}, "structure_after_r2SCAN": {"cell_angstrom": [10.5, 10.5, 30.0], "elements": "O O O O O O Si O O O O Si O Si O O O O O O Si Si O O O Si O O Si Si O O Si O O O Si Si O O O Si O Si O Si O O O O O Si Si Si O O Si Si O Si O Si O Si O O O Si O O O Si O O O Hf O O O Hf Hf Hf O O O Hf Hf O O O O O O O O O O O Hf O O Hf O Hf O Hf O O Hf Hf O O Hf O O Hf Hf Hf O O O O O Hf Hf Hf O O O O O O Hf O O O Hf Hf O O Hf Hf O O La O O O Gd La La O Gd O Gd O La O Gd O O O O O", "tags": "10001101011011010100010001101011110100110100101110011000110110110010001012112222121121221212222111111221211221212112211222212111121221121112221211111111111111111111", "positions_angstrom": [[6.98, 5.039, 15.475], [0.661, 9.747, 8.414], [6.392, 0.08, 6.15], [7.056, 6.276, 8.039], [8.95, 1.397, 12.033], [6.643, 4.276, 9.865], [3.548, 4.322, 8.661], [1.272, 8.297, 16.869], [1.014, 5.761, 5.791], [2.221, 9.131, 10.786], [6.231, 10.352, 17.1], [2.032, 4.522, 6.09], [5.583, 8.849, 12.733], [7.445, 8.739, 9.849], [0.21, 8.219, 6.296], [8.615, 1.858, 9.595], [8.786, 9.761, 7.139], [3.581, 5.326, 9.916], [6.623, 9.384, 8.564], [3.448, 2.837, 9.309], [7.683, 5.137, 8.97], [5.941, 7.379, 12.206], [4.848, 4.446, 7.692], [6.923, 8.059, 6.214], [3.56, 4.6, 5.439], [9.878, 6.87, 9.658], [4.953, 3.912, 11.742], [0.083, 6.417, 8.203], [1.562, 10.119, 9.724], [8.781, 2.547, 8.164], [8.879, 8.184, 9.386], [2.607, 4.582, 12.318], [0.614, 7.494, 15.651], [3.01, 9.808, 13.42], [0.452, 0.403, 6.036], [2.29, 2.916, 14.398], [10.4, 6.648, 6.593], [6.131, 1.59, 6.717], [0.682, 2.757, 12.238], [-0.267, 8.542, 14.775], [1.228, 3.154, 5.641], [2.198, 3.05, 12.761], [7.602, 1.926, 7.276], [0.953, 1.858, 6.602], [0.322, 7.166, 10.884], [5.069, 4.354, 6.085], [8.771, 5.724, 10.001], [6.604, 7.64, 10.711], [6.447, 1.87, 11.089], [2.431, 1.623, 7.212], [10.278, 2.245, 7.657], [0.09, 1.263, 11.981], [7.897, 1.15, 10.834], [3.51, 1.493, 8.404], [5.62, 2.829, 5.765], [5.017, 1.381, 7.87], [5.423, 1.278, 17.126], [6.466, 3.556, 11.317], [8.871, 6.285, 6.106], [3.921, 5.118, 11.494], [0.645, 0.711, 10.543], [7.275, 6.494, 6.448], [7.486, 3.788, 12.482], [6.746, 6.535, 14.969], [2.263, 4.556, 7.702], [8.531, 4.134, 8.032], [7.606, 10.072, 10.777], [10.399, 9.663, 6.969], [6.222, 5.468, 5.693], [3.064, 0.186, 9.213], [1.678, 6.837, 14.584], [7.186, 9.444, 7.029], [8.87, 1.83, 18.841], [3.547, 10.637, 24.531], [8.691, 9.528, 19.618], [-0.23, 0.351, 19.423], [8.784, 2.99, 22.529], [7.044, 8.197, 24.485], [7.049, 10.639, 24.533], [5.295, 4.238, 24.113], [5.281, 2.598, 20.433], [7.046, 1.579, 23.008], [3.101, 1.786, 12.374], [6.837, 4.198, 19.942], [3.545, 2.944, 24.48], [10.001, 2.453, 17.265], [3.55, 6.824, 23.007], [8.796, 0.46, 22.719], [0.063, 7.187, 20.899], [3.544, 5.387, 24.539], [1.245, 9.488, 19.355], [1.79, 2.984, 22.528], [0.05, 5.384, 24.543], [8.792, 8.238, 22.528], [5.298, 0.461, 22.716], [3.857, 1.076, 16.646], [6.891, 6.668, 13.306], [7.065, 1.759, 20.951], [2.374, 9.854, 17.402], [-0.064, 6.154, 16.268], [8.842, 7.035, 18.558], [5.299, 9.489, 24.105], [5.292, 2.987, 22.525], [9.964, 10.584, 15.075], [7.045, 5.388, 24.543], [8.579, 3.059, 20.418], [8.754, 4.08, 17.553], [0.04, 2.942, 24.484], [8.794, 4.238, 24.118], [5.322, 5.91, 20.245], [5.298, 5.708, 22.723], [3.407, 5.426, 16.69], [7.046, 6.827, 23.013], [1.06, 1.475, 18.347], [-0.436, 4.328, 19.941], [1.8, 9.486, 24.106], [0.05, 6.821, 23.011], [4.118, 7.168, 17.049], [3.322, 8.297, 18.574], [1.806, 8.233, 22.521], [7.039, 2.945, 24.486], [3.554, 8.194, 24.479], [8.798, 5.712, 22.731], [1.972, 7.68, 20.062], [3.546, 1.575, 23.006], [-0.326, 5.517, 18.249], [1.454, 6.152, 18.961], [3.643, 6.835, 20.866], [-0.089, 1.687, 20.895], [0.055, 8.192, 24.478], [5.54, 6.356, 18.307], [1.798, 5.706, 22.721], [8.797, 9.49, 24.111], [3.54, 1.768, 20.858], [9.667, 2.138, 15.319], [0.048, 10.633, 24.536], [8.75, 7.764, 20.446], [3.126, 0.915, 14.601], [4.195, 4.269, 20.017], [1.794, 0.458, 22.717], [0.045, 1.574, 23.01], [1.796, 4.237, 24.113], [8.0, 10.518, 14.746], [5.299, 8.236, 22.521], [1.869, 3.308, 20.06], [0.856, 3.916, 17.41], [4.54, 6.524, 12.004], [6.189, 2.43, 16.239], [6.573, 4.263, 17.524], [4.298, 10.462, 11.682], [1.248, 8.277, 12.714], [7.538, 7.773, 15.703], [8.082, 9.063, 17.434], [5.442, 2.054, 18.539], [5.826, 9.401, 14.936], [9.699, 10.514, 17.136], [7.42, 2.367, 14.305], [3.811, 9.058, 16.192], [1.782, 4.776, 15.603], [0.368, 10.702, 13.157], [1.542, 0.271, 15.714], [5.231, 7.089, 15.303], [5.111, 0.862, 14.091], [7.026, 6.856, 20.888]]}, "run_times": ["melt and quench of 2 cells with the learned potential PET-MAD, 64 runs (164 atoms): 2,233 to 5,214 s each on 4 vCPUs (AMD EPYC, Intel Xeon).", "r²SCAN relaxation in VASP, 128 runs (164 atoms): 1,324 to 6,794 s each on 16 vCPUs (AMD EPYC, Intel Xeon).", "HSE06 single point in VASP, 4 runs (164 atoms): 1,535 to 2,508 s each on 16 vCPUs (AMD EPYC)."]}